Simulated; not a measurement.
{"material": "amorphous SiO₂/largely crystalline HfO₂ with an oxide layer of 50% Ge and 50% Lu, at 10.9×10¹⁴ cations/cm²", "family": "thinner and thicker dipole layers between amorphous silica and largely crystalline hafnia", "design": {"dopant": "Ge", "codopant": "Lu", "share": 50, "cations": 12}, "added_cations_1e14_per_cm2": {"Ge": 5.44, "Lu": 5.44}, "method": "Learned potentials made this structure. NEP89 quenched the two films, and PET-MAD relaxed them, and then, with every mass set to 25 u, melted the middle of the stack at 5000 K, held it at 3200 K for 4.5 ps, cooled it to 1400 K in 9 ps and then to 100 K, and relaxed it. r²SCAN at 500 eV (PAW, Γ point, dipole correction) then relaxed it for up to 12 steps, towards 0.12 eV/Å. Atoms tagged 0 stayed where the potentials put them, and those tagged 2 moved as one body. The undoped stacks' and crystalline oxides' values were calculated beforehand in the DFT code, with the same PAW files. A threshold shift is the vacuum step of a blank, which is the same stack with a layer of HfO₂, less this stack's. The blank's layer has as many cations as this one. What HSE06 adds to the blank is taken from a blank with eight. No cell was tested for whether bonds still join the silica to the hafnia.", "check_against_measurements": "At this dose the method failed its check. With La, Al and Y, mean shifts from the blank were 0.37 V off, where predicting no shift gives 0.29, though the three came out in the measured order. From the stack with no layer, which wasn't the check's zero, they were 0.20 V off. The measured values were interpolated or scaled from other doses, and the other elements and quantities are unchecked at this one. No measured shift was compared for Ge. No measured shift was compared for Lu.", "limits": "There is no silicon channel, gate metal or fixed charge, and the layer was put at the interface by hand. The potentials have no explicit long-range electrostatics. PET-MAD's energies favour large dipoles more than r²SCAN's do, so it probably exaggerates differences between layers. The slab's free faces can set its gap. The melt's height is fixed by an assumed volume for each oxide, which the added thickness mostly repeats.", "note": "This is one small glass. Its step scatters from glass to glass by 0.6 to 1.2 V, depending on the layer, so only the mean of many is a prediction. A state's shares are as the DFT code divides it among the atoms, and another division would give other shares.", "zero_of_the_shifts": "The blank only adds HfO₂ to HfO₂, which should shift nothing, yet its vacuum step lies 0.41 ± 0.05 V from that of the stack with no layer, for an unknown cause. So the zero of these shifts is unsure by about that much, and those from the blank were mostly more negative than the measured ones. This layer's mean shift is negative from the blank and positive from the stack with no layer, so the calculation doesn't show which way it moves a threshold.", "threshold_shift_of_all_cells_V": {"mean": -0.181, "standard_error": 0.082, "cells": 127, "mean_from_the_stack_with_no_layer": 0.219}, "r2SCAN": {"vacuum_step_hafnia_less_silica_eV": -1.21, "slab_gap_eV": 3.429, "highest_filled_state_shares": {"Si": 0.03, "O": 0.92, "Hf": 0.01, "Lu": 0.04, "Ge": 0.01}, "lowest_empty_state_shares": {"Si": 0.0, "O": 0.41, "Hf": 0.55, "Lu": 0.0, "Ge": 0.03}, "threshold_shift_V": -0.702, "largest_force_left_eV_per_angstrom": 0.072, "dopants": {"Ge": {"effective_coordination_number": 4.13, "oxygen_bond_angstrom": 1.778, "share_of_its_oxygens_on_Si": 0.13, "share_of_its_oxygens_on_Hf": 0.61}, "Lu": {"effective_coordination_number": 4.9, "oxygen_bond_angstrom": 2.177, "share_of_its_oxygens_on_Si": 0.55, "share_of_its_oxygens_on_Hf": 0.23}}, "Si_O_Si_bridges": 40, "oxygens_on_one_Si": 15, "O_O_bonds": 0}, "structure_from_the_learned_potentials": {"cell_angstrom": [10.5, 10.5, 30.0], "elements": "Si O Si O O O O O O Si O O O O Si Si O Si O Si O O O O Si O Si Si O O Si O O Si Si Si O O O Si O Si O O O Si Si Si Si O O O O O O O O O O O Si Si O O Si O O Si O O O O O O O Hf Hf O O Hf O O O Hf O O Hf O Hf O O Hf O Hf O O Hf Hf O O Hf O O Hf O O O O Hf Hf Hf O O O O O Hf O Hf O O O O O O O O Hf Hf O O O Hf Hf Hf O O O O O O Hf Hf O O O Lu O O O Ge Ge O O O Lu O Ge O Ge O O Lu Lu O Ge O Lu O O O O Ge O Lu O O", "tags": "000101000011010100011110011110011111011001010010000110010001110111100011112121111121212121212111112212112121222211122122222112111221221212221222111111111111111111111111111111111", "positions_angstrom": [[9.522, 5.212, 6.255], [1.116, 10.161, 7.465], [8.882, 2.516, 6.248], [0.873, 2.524, 11.567], [2.77, 6.05, 5.422], [6.617, 8.278, 16.87], [8.828, 3.955, 5.471], [6.67, 3.954, 8.821], [2.35, 8.626, 5.54], [1.227, 9.735, 5.876], [0.222, 7.762, 12.753], [2.944, 3.167, 13.068], [7.623, 1.512, 5.981], [4.203, 8.376, 9.782], [9.323, 7.994, 6.195], [3.251, 4.448, 8.999], [2.025, 3.406, 5.16], [4.542, 7.228, 8.706], [2.175, 1.933, 7.211], [0.657, 0.51, 16.038], [8.214, 1.034, 10.411], [0.422, 1.832, 9.057], [7.169, 3.085, 15.874], [5.944, 7.46, 7.887], [6.15, 8.318, 6.507], [3.307, 10.018, 11.843], [6.733, 9.345, 15.661], [10.047, 7.868, 9.325], [2.703, 0.734, 9.534], [8.635, 5.38, 7.622], [1.447, 2.0, 5.753], [7.023, 9.206, 10.236], [5.858, 2.045, 10.763], [6.673, 9.044, 11.85], [9.534, 5.519, 11.093], [0.571, 3.064, 10.088], [1.71, 0.561, 5.033], [4.189, 3.18, 9.399], [5.232, 8.233, 12.002], [3.375, 7.465, 5.991], [9.518, 6.581, 5.412], [7.168, 1.44, 11.616], [7.717, 8.217, 6.087], [4.164, 5.762, 9.373], [3.365, 7.484, 7.616], [2.111, 4.739, 6.136], [1.168, 7.183, 11.617], [8.258, 4.146, 8.598], [6.875, 0.624, 7.147], [3.033, 4.495, 7.432], [9.944, 7.774, 7.701], [6.641, 0.092, 12.343], [1.24, 1.108, 14.661], [5.924, 9.937, 6.599], [8.842, 2.826, 7.846], [9.574, 9.339, 9.773], [4.935, 7.755, 5.536], [0.576, 4.932, 6.635], [10.242, 9.147, 5.506], [0.988, 7.71, 10.045], [8.202, 10.138, 9.594], [5.711, 2.653, 9.264], [5.98, 1.523, 8.139], [9.125, 6.68, 10.018], [3.763, 8.586, 11.336], [9.463, 4.108, 9.982], [7.603, 8.037, 12.641], [1.67, 0.915, 8.363], [10.326, 1.927, 5.876], [8.086, 10.448, 7.992], [1.795, 4.085, 9.646], [2.772, 7.374, 11.845], [5.097, 2.082, 14.333], [10.374, 0.308, 19.841], [1.504, 4.685, 24.963], [1.855, 0.044, 19.343], [8.509, 6.13, 23.433], [6.488, 10.288, 18.956], [8.304, 8.741, 20.928], [9.015, 5.114, 19.545], [5.209, 5.833, 17.677], [1.737, 1.162, 21.275], [6.752, 2.294, 22.957], [10.179, 2.277, 20.688], [1.497, 2.241, 24.9], [8.538, 6.143, 21.366], [3.253, 3.537, 24.539], [9.127, 9.102, 18.238], [6.754, 3.544, 24.543], [5.558, 8.762, 21.032], [5.007, 9.936, 24.959], [5.011, 1.019, 18.957], [10.251, 7.537, 22.942], [3.559, 8.295, 20.921], [8.334, 1.146, 21.323], [3.196, 4.374, 18.272], [6.96, 10.223, 20.8], [6.617, 3.067, 20.948], [6.757, 10.264, 23.146], [8.51, 9.942, 24.957], [2.673, 2.754, 17.241], [3.257, 5.008, 23.147], [5.439, 4.734, 13.402], [6.883, 7.078, 20.791], [10.253, 10.263, 23.136], [6.6, 0.35, 16.233], [3.252, 2.287, 22.952], [1.346, 3.662, 21.055], [5.007, 0.878, 23.437], [10.257, 8.791, 24.525], [1.505, 0.875, 23.425], [10.246, 2.291, 22.946], [4.321, 3.616, 20.876], [9.579, 3.849, 14.647], [10.123, 3.334, 18.973], [8.505, 2.249, 24.909], [5.007, 6.126, 23.436], [6.473, 4.971, 20.136], [3.258, 8.789, 24.53], [6.767, 7.542, 22.951], [3.26, 7.535, 22.947], [3.259, 10.26, 23.139], [5.001, 4.688, 24.967], [5.355, 1.112, 21.186], [5.756, 8.979, 14.488], [1.506, 7.494, 24.895], [2.991, 1.916, 19.29], [10.048, 8.735, 19.924], [7.324, 6.436, 16.995], [8.516, 7.498, 24.908], [6.756, 5.015, 23.154], [3.042, 6.813, 19.586], [8.505, 0.882, 23.431], [1.506, 6.122, 23.429], [4.502, 5.198, 19.586], [5.0, 2.244, 24.913], [3.733, 9.848, 19.549], [5.012, 7.495, 24.906], [8.506, 4.692, 24.964], [10.256, 5.009, 23.143], [4.839, 6.447, 21.258], [6.762, 8.792, 24.535], [10.252, 3.538, 24.535], [1.508, 9.936, 24.95], [6.323, 2.484, 19.142], [0.117, 6.579, 19.38], [9.025, 7.301, 13.947], [0.472, 9.386, 15.889], [1.749, 0.806, 17.33], [3.705, 4.031, 15.749], [3.732, 5.698, 16.594], [5.934, 1.883, 15.866], [8.349, 9.217, 15.195], [7.262, 6.138, 14.915], [1.13, 3.346, 16.228], [5.545, 6.978, 13.862], [4.572, 1.808, 17.068], [4.289, 3.636, 14.058], [7.783, 2.514, 12.559], [9.468, 8.83, 16.578], [1.246, 8.735, 18.396], [2.098, 6.353, 16.987], [7.622, 4.082, 13.907], [9.435, 3.171, 16.72], [7.739, 6.862, 19.003], [1.614, 7.026, 18.497], [9.271, 7.096, 16.293], [2.984, 1.484, 11.452], [4.076, 6.619, 15.207], [9.751, 1.117, 16.515], [8.583, 3.602, 20.921], [1.594, 8.914, 20.844], [2.778, 2.69, 21.059], [8.339, 4.79, 17.703], [0.882, 3.01, 13.993], [0.618, 5.595, 11.476], [8.625, 5.443, 12.384]]}, "structure_after_r2SCAN": {"cell_angstrom": [10.5, 10.5, 30.0], "elements": "Si O Si O O O O O O Si O O O O Si Si O Si O Si O O O O Si O Si Si O O Si O O Si Si Si O O O Si O Si O O O Si Si Si Si O O O O O O O O O O O Si Si O O Si O O Si O O O O O O O Hf Hf O O Hf O O O Hf O O Hf O Hf O O Hf O Hf O O Hf Hf O O Hf O O Hf O O O O Hf Hf Hf O O O O O Hf O Hf O O O O O O O O Hf Hf O O O Hf Hf Hf O O O O O O Hf Hf O O O Lu O O O Ge Ge O O O Lu O Ge O Ge O O Lu Lu O Ge O Lu O O O O Ge O Lu O O", "tags": "000101000011010100011110011110011111011001010010000110010001110111100011112121111121212121212111112212112121222211122122222112111221221212221222111111111111111111111111111111111", "positions_angstrom": [[9.522, 5.212, 6.255], [1.116, 10.161, 7.465], [8.882, 2.516, 6.248], [0.992, 2.538, 11.549], [2.77, 6.05, 5.422], [7.149, 8.309, 16.77], [8.828, 3.955, 5.471], [6.67, 3.954, 8.821], [2.35, 8.626, 5.54], [1.227, 9.735, 5.876], [0.446, 7.866, 12.582], [3.289, 3.24, 12.854], [7.623, 1.512, 5.981], [4.306, 8.413, 9.753], [9.323, 7.994, 6.195], [3.272, 4.442, 8.993], [2.025, 3.406, 5.16], [4.542, 7.228, 8.706], [2.175, 1.933, 7.211], [1.197, 0.509, 15.798], [8.288, 1.079, 10.336], [0.425, 1.812, 9.054], [7.557, 3.067, 15.716], [5.944, 7.46, 7.887], [6.15, 8.318, 6.507], [3.503, 10.007, 11.836], [7.174, 9.345, 15.538], [10.163, 7.924, 9.296], [2.726, 0.728, 9.514], [8.635, 5.38, 7.622], [1.447, 2.0, 5.753], [7.144, 9.215, 10.195], [5.909, 2.035, 10.761], [6.857, 9.056, 11.813], [9.717, 5.551, 11.01], [0.625, 3.039, 10.073], [1.71, 0.561, 5.033], [4.21, 3.169, 9.389], [5.422, 8.231, 11.955], [3.375, 7.465, 5.991], [9.518, 6.581, 5.412], [7.274, 1.461, 11.567], [7.717, 8.217, 6.087], [4.169, 5.764, 9.375], [3.365, 7.484, 7.616], [2.111, 4.739, 6.136], [1.363, 7.218, 11.474], [8.258, 4.146, 8.598], [6.875, 0.624, 7.147], [3.033, 4.495, 7.432], [9.944, 7.774, 7.701], [6.81, 0.1, 12.31], [1.773, 1.144, 14.424], [5.924, 9.937, 6.599], [8.842, 2.826, 7.846], [9.704, 9.4, 9.744], [4.935, 7.755, 5.536], [0.576, 4.932, 6.635], [10.242, 9.147, 5.506], [1.149, 7.746, 9.912], [8.305, 10.161, 9.567], [5.731, 2.648, 9.266], [5.98, 1.523, 8.139], [9.274, 6.725, 9.988], [3.944, 8.582, 11.324], [9.546, 4.125, 9.958], [7.85, 8.045, 12.512], [1.67, 0.915, 8.363], [10.326, 1.927, 5.876], [8.086, 10.448, 7.992], [1.812, 4.068, 9.6], [2.956, 7.352, 11.756], [5.451, 2.061, 14.115], [10.986, 0.357, 19.641], [2.128, 4.779, 24.74], [2.454, 0.083, 19.111], [9.134, 6.224, 23.21], [7.108, 10.379, 18.762], [8.905, 8.812, 20.711], [9.623, 5.182, 19.331], [5.769, 5.835, 17.446], [2.35, 1.217, 21.068], [7.376, 2.388, 22.734], [10.782, 2.328, 20.466], [2.122, 2.335, 24.678], [9.148, 6.205, 21.15], [3.877, 3.631, 24.316], [9.722, 9.143, 18.031], [7.378, 3.638, 24.321], [6.17, 8.838, 20.83], [5.631, 10.029, 24.737], [5.61, 1.073, 18.724], [10.875, 7.631, 22.719], [4.176, 8.362, 20.692], [8.945, 1.222, 21.105], [3.775, 4.433, 18.027], [7.565, 10.291, 20.6], [7.226, 3.131, 20.708], [7.381, 10.358, 22.924], [9.134, 10.036, 24.735], [3.13, 2.788, 17.052], [3.881, 5.102, 22.925], [5.817, 4.731, 13.21], [7.498, 7.148, 20.573], [10.878, 10.357, 22.913], [6.986, 0.359, 16.067], [3.876, 2.381, 22.729], [1.945, 3.73, 20.828], [5.632, 0.972, 23.215], [10.881, 8.885, 24.303], [2.129, 0.969, 23.202], [10.87, 2.385, 22.723], [4.903, 3.673, 20.631], [9.957, 3.861, 14.515], [10.735, 3.363, 18.746], [9.13, 2.343, 24.686], [5.632, 6.22, 23.213], [7.064, 5.034, 19.926], [3.883, 8.883, 24.307], [7.392, 7.636, 22.728], [3.885, 7.629, 22.724], [3.883, 10.354, 22.916], [5.625, 4.781, 24.745], [5.967, 1.197, 20.961], [6.163, 8.929, 14.413], [2.131, 7.588, 24.672], [3.546, 1.975, 19.063], [10.642, 8.794, 19.713], [7.834, 6.455, 16.84], [9.141, 7.592, 24.685], [7.38, 5.108, 22.931], [3.643, 6.875, 19.36], [9.129, 0.976, 23.208], [2.13, 6.215, 23.206], [5.102, 5.259, 19.368], [5.624, 2.338, 24.69], [4.343, 9.915, 19.319], [5.636, 7.589, 24.683], [9.13, 4.786, 24.742], [10.88, 5.102, 22.921], [5.442, 6.522, 21.027], [7.386, 8.886, 24.313], [10.877, 3.632, 24.312], [2.132, 10.029, 24.727], [6.908, 2.559, 18.902], [0.71, 6.65, 19.204], [9.331, 7.344, 13.812], [0.988, 9.389, 15.639], [2.275, 0.825, 17.092], [4.131, 4.002, 15.535], [4.206, 5.645, 16.451], [6.321, 1.873, 15.634], [8.779, 9.285, 15.018], [7.645, 6.132, 14.799], [1.563, 3.352, 16.054], [5.927, 6.939, 13.729], [5.018, 1.837, 16.87], [4.664, 3.627, 13.837], [7.949, 2.551, 12.443], [9.968, 8.898, 16.351], [1.846, 8.8, 18.172], [2.578, 6.357, 16.809], [7.987, 4.099, 13.815], [9.881, 3.133, 16.565], [8.355, 6.913, 18.805], [2.19, 7.093, 18.301], [9.736, 7.159, 16.069], [3.131, 1.455, 11.42], [4.466, 6.584, 15.053], [10.268, 1.082, 16.267], [9.19, 3.665, 20.682], [2.216, 8.962, 20.615], [3.369, 2.747, 20.823], [8.89, 4.82, 17.52], [1.262, 3.071, 13.852], [0.805, 5.64, 11.368], [8.866, 5.486, 12.329]]}, "run_times": ["melt and quench of 2 cells with the learned potential PET-MAD, 64 runs (177 atoms): 4,263 to 6,006 s each on 4 vCPUs (AMD EPYC).", "r²SCAN relaxation, 127 runs (177 atoms): 154 to 1,325 s each on 16 vCPUs (AMD EPYC, Intel Xeon).", "HSE06 single point, 4 runs (177 atoms): 616 to 988 s each on 16 vCPUs (AMD EPYC, Intel Xeon).", "r²SCAN relaxation (177 atoms): 655 s on 16 vCPUs (Intel Xeon)."]}